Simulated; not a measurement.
{"film": "amorphous HfAl₂O₅", "guest": "V", "charge": "+2", "method": "Plane-wave PAW DFT in our DFT code, at Γ, in fixed periodic cells with one added atom of the guest. Many starts were proposed by a learned potential, and r²SCAN found every structure here, with a cutoff of 330 eV, coarse grids and a held total spin. Energies are single points at those structures, with a free spin and the program's search for lower electronic states, in r²SCAN, r²SCAN+rVV10 and PBEsol at 570 eV, and in HSE06 and DD-PBE0 at 510 eV. (The cutoffs are smooth, and the program's warnings quote their upper ends, 10% higher.) Another method may prefer another site, spin or path than r²SCAN's. DD-PBE0 is PBE0 with 1/ε∞ of exact exchange, here 0.3. A full shell with a wide gap was tested for a magnetic state only in r²SCAN. There is no spin–orbit coupling, and no thermal or zero-point term. A cell's highest filled and lowest empty Kohn–Sham levels are given where they lie at the guest, shifted for its images, which can put them outside the gap.", "cells": "The film is modelled by 6 periodic cells, with no surface, which were chosen from 8 for a low energy and a wide gap. First the learned potential PET-MAD-S 1.6 quenched them from the melt at a median rate of about 70 K/ps, with springs to keep hot anions from pairing. r²SCAN, in an earlier build of our DFT code, then aged each by keeping whichever of over 100 local disturbances lowered it, and r²SCAN+rVV10 relaxed it to zero stress. This record uses 2 of them.", "check_against_measurements": "This film and charge haven't been checked. In the method's main check, which it missed, singly charged ions' barriers in SiO₂ and As₂Se₃ were about a quarter too low. Six looser comparisons were from 56% too low to 31% too high, and four disputed or doubtful measurements were missed by factors of 2 to 9.", "known_errors": "Cells' barriers scatter by a median 21% of their mean. A missed chain leaves a barrier too high, and a missed site too low. Searched twice as hard from another seed, 11 barriers under 2.8 eV moved by a mean of 7% (37% at worst). Higher ones are usually too high: 11 moved by a mean of 12% (39% at worst), mostly downwards. The RPA, at r²SCAN's structures, differed from 113 full shells' barriers by a mean of 4%, and VASP's r²SCAN from 14 barriers by 1%. In cells four times as large, 9 barriers at charge +1 moved by a mean of 1.4%, and 3 other saddles weren't found again. Real films have rarer and deeper traps, and other defects, than a few small cells do.", "film_alone": {"atoms_in_a_cell": {"Al": 28, "Hf": 14, "O": 70}, "density_g_per_cm3": 5.83, "r²SCAN_permittivity_at_Γ_as_a_median_of_three_cells": {"static": 13.56, "optical": 3.38}, "gap_at_Γ_eV": {"r²SCAN": 4.77, "r²SCAN+rVV10": 4.72, "PBEsol": 4.12, "HSE06": 5.89, "DD-PBE0": 7.15}}, "definitions": "A cell's barrier is the highest top on the lowest chain of hops found that takes the guest from its lowest site to a site at least 10 Å away, and counts from the lowest site. The search, in r²SCAN, pulled the guest from the low sites in many directions, ran elastic bands between some of them, converged the saddles that mattered, and relaxed to both sides of each. The other methods were run only at the first site and r²SCAN's one or two highest tops, so they can miss their own highest. It's that atom's own barrier, with no field and no other defect. The charge is the whole cell's, and the barrier has no correction for its images. The film's strain energy is that of its atoms as they stand, with the guest taken away, over the untouched film. Its lasting change compares the last site with the first, each emptied and relaxed. Two of the film's atoms count as bonded up to 0.33 Å over their covalent radii's sum, unless both are Si, Ge, B or P and they share two or more N, O or C neighbours. A bond is listed as broken or made only if their distance also changes by over 0.5 Å, and a metal's contacts with metals, Si or Ge aren't listed.", "methods_spread_percent_of_r²SCAN's": 8, "methods_agree_on_the_cells'_order": true, "rates": {"about": "log₁₀ of the rate a second of such a move, from each method's mean barrier, with an assumed prefactor of 10¹³ a second, no field, and the film and the charge unchanged. An error of 0.2 eV is 1.5 powers of ten at 400 °C.", "100 °C": {"r²SCAN": -22.4, "r²SCAN+rVV10": -22.5, "PBEsol": -19.5, "HSE06": -20.6, "DD-PBE0": -20.4, "r²SCAN's_slowest_and_fastest_cells": [-23.8, -20.9]}, "400 °C": {"r²SCAN": -6.6, "r²SCAN+rVV10": -6.7, "PBEsol": -5.0, "HSE06": -5.6, "DD-PBE0": -5.5, "r²SCAN's_slowest_and_fastest_cells": [-7.4, -5.8]}}, "by_cell": {"cell 1": {"search": "9 paths that a learned potential proposed, 507 pulls and 19 bands met 257 sites and 51 converged saddles, in 18,181 force calls, of which the last 1,935 gained little or nothing.", "r²SCAN": {"lowest_site": {"film's_bonds_changed": {"broken": {"Al–O": 11, "Hf–O": 4}, "made": {"Al–O": 5, "Hf–O": 5}}, "neighbours_Å": "O 2.08, O 2.16, O 2.24, O 2.31, O 2.35, O 2.38", "guest's_Bader_charge_e": 1.51, "cell's_moment_μB": 3.0, "guest's_Hirshfeld_moment_μB": 2.67, "highest_filled_level": {"over_the_film's_valence_edge_eV": 1.95, "share_on_the_guest": 0.87}, "film's_strain_energy_eV": 1.36, "atoms_within_3.6_Å_of_the_guest_xyz": "O -1.27 -0.17 1.64; O 1.36 0.08 -1.68; O -1.58 1.59 0.13; O 1.96 1.17 0.30; O 1.72 -1.38 0.79; O -2.07 -0.90 -0.76; Al 2.77 -0.33 -0.49; Al -1.28 1.78 1.93; Al -2.86 0.20 0.60; Al 1.70 1.97 -1.44; O -0.18 -3.02 -0.32; O 0.46 2.16 2.09; Al 0.70 -2.81 1.15; O 0.07 2.65 -1.74; Al -1.61 2.35 -1.45; Al -1.92 -2.67 -0.62; Al -1.16 -1.21 3.04; Al 2.19 1.97 1.88; O -2.21 1.11 -2.56; Al 1.35 -0.76 -3.22"}, "highest_top": {"distance_from_the_lowest_site_Å": 10.9, "film's_bonds_changed_since_then": {"broken": {"Al–O": 4}, "made": {"Al–O": 2, "Hf–O": 1}}, "neighbours_Å": "O 1.98, O 2.00, O 2.02, O 2.06, O 2.28, O 2.41", "guest's_Bader_charge_e": 1.45, "cell's_moment_μB": 3.0, "guest's_Hirshfeld_moment_μB": 2.46, "highest_filled_level": {"over_the_film's_valence_edge_eV": 2.25, "share_on_the_guest": 0.8}, "film's_strain_energy_eV": 1.99, "atoms_within_3.6_Å_of_the_guest_xyz": "O -1.59 0.94 0.72; O 0.21 1.13 -1.63; O 1.86 -0.76 -0.15; O 0.02 -1.16 1.70; O -0.17 -2.04 -1.02; O 1.54 1.79 0.50; Al 1.80 0.23 -1.71; Al 0.80 -2.38 0.47; Al -1.69 -0.48 1.85; Al 2.54 0.39 1.07; Hf -0.51 2.91 -0.66; O -2.59 -1.62 0.91; O -2.09 -0.18 -2.59; Al -3.21 1.30 0.11; O 1.67 -1.12 -2.86; O 2.30 -0.19 2.67"}, "hops": [{"top_eV": 0.96, "neighbours_at_the_top_Å": "O 2.09, O 2.12, O 2.13, O 2.23, O 2.39, O 2.48", "next_site_eV": 0.08, "neighbours_there_Å": "O 2.12, O 2.16, O 2.27, O 2.29, O 2.33, O 2.38", "guest_moves_Å": 0.0, "film's_largest_move_Å": 0.6, "lesser_sites_passed": 2}, {"top_eV": 1.17, "top_is": "the highest point of a pull or a band, as no saddle converged", "neighbours_at_the_top_Å": "O 2.11, O 2.22, O 2.22, O 2.26, O 2.34, O 2.50", "next_site_eV": 0.72, "neighbours_there_Å": "O 2.12, O 2.12, O 2.13, O 2.25, O 2.27, O 2.42", "guest_moves_Å": 3.4, "film's_largest_move_Å": 0.8, "lesser_sites_passed": 3}, {"top_eV": 2.11, "neighbours_at_the_top_Å": "O 1.95, O 1.98, O 2.02, O 2.12", "next_site_eV": 1.25, "neighbours_there_Å": "O 2.00, O 2.09, O 2.13, O 2.23, O 2.31, O 2.32, Al 2.58", "guest_moves_Å": 2.8, "film's_largest_move_Å": 0.7, "lesser_sites_passed": 3}, {"top_eV": 1.72, "neighbours_at_the_top_Å": "O 1.93, O 2.05, O 2.19, O 2.42, O 2.48, O 2.49", "next_site_eV": 0.19, "neighbours_there_Å": "O 2.01, O 2.03, O 2.04, O 2.09, O 2.19, O 2.20, Al 2.48", "guest_moves_Å": 2.2, "film's_largest_move_Å": 1.2, "lesser_sites_passed": 2}, {"top_eV": 1.51, "neighbours_at_the_top_Å": "O 1.94, O 1.96, O 2.02, O 2.13, O 2.61", "next_site_eV": 0.7, "neighbours_there_Å": "O 1.98, O 2.05, O 2.12, O 2.15, O 2.18, O 2.39", "guest_moves_Å": 2.0, "film's_largest_move_Å": 1.1, "lesser_sites_passed": 1}, {"neighbours_at_the_top_Å": "O 1.98, O 2.00, O 2.02, O 2.06, O 2.28, O 2.41", "next_site_eV": 1.97, "neighbours_there_Å": "O 1.90, O 2.04, O 2.06, O 2.09, O 2.14", "guest_moves_Å": 4.4, "film's_largest_move_Å": 0.7, "lesser_sites_passed": 3}], "film's_bonds_changed_at_the_end": {"broken": {"Al–O": 3, "Hf–O": 2}, "made": {"Al–O": 3, "Hf–O": 3}}, "lasting_change_in_the_film_eV": -0.29}}, "cell 2": {"search": "23 paths that a learned potential proposed, 707 pulls and 28 bands met 251 sites and 92 converged saddles, in 23,435 force calls, of which the last 3,610 gained little or nothing. It had gone on from a lower site that was found after it first ended.", "r²SCAN": {"lowest_site": {"film's_bonds_changed": {"broken": {"Al–O": 1, "Hf–O": 4}, "made": {"Al–O": 2, "Hf–O": 3}}, "neighbours_Å": "O 2.02, O 2.06, O 2.08, O 2.22, O 2.25, O 2.25", "guest's_Bader_charge_e": 1.51, "cell's_moment_μB": 3.0, "guest's_Hirshfeld_moment_μB": 2.45, "highest_filled_level": {"over_the_film's_valence_edge_eV": 2.47, "share_on_the_guest": 0.79}, "film's_strain_energy_eV": 3.02, "atoms_within_3.6_Å_of_the_guest_xyz": "O 1.64 1.01 0.59; O -1.48 0.37 1.39; O 1.44 -0.97 -1.15; O -0.83 0.74 -1.92; O -1.58 -1.41 -0.73; O 0.64 -0.99 1.92; Hf 1.30 -2.35 0.48; Al -2.45 -1.21 0.90; Al 0.86 -0.28 -2.79; Al -2.01 2.03 1.40; Al -1.92 -0.76 -2.47; O -1.43 2.89 -0.03; Al -1.90 2.12 -1.56; Al -0.73 -0.50 3.14; Hf 3.14 0.59 -0.76; O 1.99 1.09 -2.41; Hf 2.38 0.24 2.34; O 3.09 -1.29 1.18; O -1.79 -1.81 2.49; O -0.39 -1.59 -3.18"}, "highest_top": {"distance_from_the_lowest_site_Å": 8.4, "film's_bonds_changed_since_then": {"broken": {"Al–O": 8, "Hf–O": 6}, "made": {"Al–O": 6, "Hf–O": 6}}, "neighbours_Å": "O 1.94, O 2.04, O 2.08, O 2.09", "guest's_Bader_charge_e": 1.48, "cell's_moment_μB": 3.0, "guest's_Hirshfeld_moment_μB": 2.57, "highest_filled_level": {"over_the_film's_valence_edge_eV": 2.03, "share_on_the_guest": 0.79}, "film's_strain_energy_eV": 3.78}, "hops": [{"top_eV": 2.67, "neighbours_at_the_top_Å": "O 1.99, O 1.99, O 2.12, O 2.21, O 2.77", "next_site_eV": 0.02, "neighbours_there_Å": "O 2.05, O 2.07, O 2.15, O 2.15, O 2.25, O 2.28", "guest_moves_Å": 5.6, "film's_largest_move_Å": 1.5, "lesser_sites_passed": 5}, {"top_eV": 1.84, "neighbours_at_the_top_Å": "O 2.05, O 2.07, O 2.12, O 2.14, O 2.16, O 2.35", "next_site_eV": 0.99, "neighbours_there_Å": "O 2.06, O 2.09, O 2.11, O 2.22, O 2.27, O 2.31", "guest_moves_Å": 0.2, "film's_largest_move_Å": 1.6, "lesser_sites_passed": 3}, {"top_eV": 2.42, "neighbours_at_the_top_Å": "O 1.90, O 2.05, O 2.11, O 2.30, O 2.72, O 2.77", "next_site_eV": 0.54, "neighbours_there_Å": "O 2.01, O 2.04, O 2.10, O 2.15, O 2.32", "guest_moves_Å": 4.2, "film's_largest_move_Å": 1.2, "lesser_sites_passed": 5}, {"top_eV": 2.72, "neighbours_at_the_top_Å": "O 1.94, O 2.04, O 2.08, O 2.09", "next_site_eV": 1.83, "neighbours_there_Å": "O 2.02, O 2.02, O 2.07, O 2.19, O 2.36, Al 2.58, O 2.78", "guest_moves_Å": 1.7, "film's_largest_move_Å": 1.6}, {"top_eV": 2.4, "neighbours_at_the_top_Å": "O 2.10, O 2.10, O 2.14, O 2.14, O 2.19", "next_site_eV": 1.52, "neighbours_there_Å": "O 2.06, O 2.09, O 2.15, O 2.17, O 2.27, O 2.66", "guest_moves_Å": 2.6, "film's_largest_move_Å": 1.8, "lesser_sites_passed": 3}, {"top_eV": 2.45, "neighbours_at_the_top_Å": "O 1.97, O 2.04, O 2.12, O 2.20, Al 2.47, O 2.58", "next_site_eV": 2.4, "neighbours_there_Å": "O 1.96, O 2.04, O 2.11, O 2.22, O 2.28, Al 2.40", "guest_moves_Å": 1.7, "film's_largest_move_Å": 1.2, "lesser_sites_passed": 2}], "film's_bonds_changed_at_the_end": {"broken": {"Al–O": 3, "Hf–O": 3}, "made": {"Al–O": 3, "Hf–O": 4}}, "lasting_change_in_the_film_eV": -0.3}}}, "doubts": ["Some of these results are doubtful; see the notes after them."], "notes_on_the_results": {"doubts": ["In cell 1 a clearly lower chain goes 9.5 Å, so the barrier depends much on the distance that is asked.", "The search in cell 1 was still finding lower chains or sites near its end."]}, "run_times": ["further relaxations at one charge, in r²SCAN at the searches' cutoff, in our DFT code, 2 runs (113 atoms): 120 to 134 s each on one H100.", "a stretch of the search for hops, in r²SCAN at the searches' cutoff, in our DFT code, 6 runs (113 atoms): 976 to 3,491 s each on one H100.", "searches for saddles and their ends with a learned potential, and not DFT, 6 runs (113 atoms): 247 to 673 s each on one shared H100.", "saddles from proposed paths, in r²SCAN at the searches' cutoff, in our DFT code, 3 runs (113 atoms): 277 to 680 s each on one H100.", "bands that could complete a lower chain, in r²SCAN at the searches' cutoff, in our DFT code, 2 runs (113 atoms): 64 to 90 s each on one H100.", "single points in r²SCAN, with the search for lower states, in our DFT code, 9 runs (112 to 113 atoms): 75 to 857 s each on 8 vCPUs (AMD EPYC 9755).", "single points in r²SCAN, then r²SCAN+rVV10, then PBEsol, with the search for lower states, in our DFT code, 5 runs (113 atoms): 238 to 590 s each on 8 vCPUs (AMD EPYC 9755).", "single points in HSE06, then DD-PBE0, with the search for lower states, in our DFT code, 5 runs (113 atoms): 30 to 44 s each on one H100.", "relaxations of the film with the guest taken out, in r²SCAN at the searches' cutoff, in our DFT code, 3 runs (112 atoms): 172 to 319 s each on 4 vCPUs (AMD EPYC 9755)."]}